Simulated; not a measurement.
{"formula": "CaTa2N4", "space_group": "Cmcm", "property": "elastic stiffness", "method": {"name": "r²SCAN, from the stresses under small strains with the atoms relaxed, at 0 K", "program": "dft", "known_error": "In our tests of r²SCAN on semiconductors and insulators without moments, the bulk modulus was typically 6% from the measured one (167 crystals), and the shear modulus 4%, mostly too high (57)."}, "notes": ["The values leave out spin–orbit coupling."], "caution": "Some of these results are doubtful; see the notes after them.", "values": {"bulk_modulus_GPa": null, "shear_modulus_GPa": null, "young_modulus_GPa": null, "poisson_ratio": null, "elastically_stable": null, "elastic_constants_GPa": null, "density_g_per_cm3": 9.14}, "structure": {"cell": {"a": 3.086, "b": 10.281, "c": 10.485}, "sites": [["Ca", "4c", 0, 0.1107, 0.25], ["Ta", "8f", 0, 0.366, 0.0762], ["N", "4a", 0, 0, 0], ["N", "4c", 0, 0.4381, 0.25], ["N", "8f", 0, 0.258, 0.6088]], "relaxed_in": "r²SCAN", "starting_structure": "a calculated one from the Open Quantum Materials Database"}, "ground_state": {"method": "r²SCAN", "program": "dft", "energy_above_hull_meV_per_atom": 0, "magnetic_order": "none"}, "notes_on_the_results": {"notes": ["Two cells with opposite strains lie on average 0.59 meV per atom lower than they would if their stress were linear in the strain, so the stresses give no reliable elastic constants. That happens where the structure is a shallow saddle at 0 K, so that a small strain of either sign tips its atoms off their places.", "A linear fit to the stresses all the same gives, in GPa, C₁₁ = 536, C₁₂ = 85.9, C₁₃ = 88.9, C₂₂ = 374, C₂₃ = 147, C₃₃ = 343, C₄₄ = 139, C₅₅ = 70.8, C₆₆ = −39.3 (atoms relaxed under strains of about 1%, x along a and y in the plane of a and b). By those the crystal would be mechanically unstable. These numbers may be far off, and don't count as results.", "The remaining notes are on the crystal's structure and ground state.", "At its size, the gap in r²SCAN is typically 20 to 40% too narrow, by our tests, and can be under half the real one."]}, "run_times": {"this_property": ["r²SCAN relaxation in a fixed cell for the elastic constants, 7 runs (14 atoms, 324 k-points): from 12 s (1 step) to 35 s (7 steps) on 16 vCPUs (AMD EPYC), summing to 3.0 min.", "r²SCAN single point for the elastic constants (14 atoms, 324 k-points): 20 s on 4 vCPUs (AMD EPYC).", "Together these used 50 vCPU-minutes."]}}